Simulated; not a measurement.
{"formula": "IrSe2", "space_group": "Pnma", "property": "band gap", "method": {"name": "HSE06, without phonons or spin–orbit coupling, but for the values that name the coupling", "program": "our DFT code", "known_error": "In our tests on nine compounds of Pd, Pt or Ir without moments, none an oxide, fluoride or chloride, HSE06 missed the measured gap by 0.3 eV on average, either way."}, "notes": ["In our tests on eight semiconductors of Ru or Ir, HSE06's gaps were 0.3 eV wider than measured on average, and r²SCAN's were the nearer in six.", "HSE06's band edges were sought on its k-mesh, at points where the ground state's bands lie at or near their edges, and where its own levels pointed to a narrower gap. So a place that symmetry doesn't fix is usually taken from those bands, and is only rough.", "The change that spin–orbit coupling makes to the gap is from HSE06 made self-consistent with it.", "Coordinates of k are in the reciprocal axes of the conventional cell."], "caution": "The crystal's structure or ground state is in some doubt; see the notes after the results.", "structure": {"cell": {"a": 21.147, "b": 3.762, "c": 5.98}, "sites": [["Ir", "4c", 0.0764, 0.25, 0.0692], ["Ir", "4c", 0.3048, 0.25, 0.057], ["Se", "4c", 0.1223, 0.25, 0.4501], ["Se", "4c", 0.2617, 0.25, 0.6814], ["Se", "4c", 0.3614, 0.25, 0.4264], ["Se", "4c", 0.491, 0.25, 0.7236]], "relaxed_in": "r²SCAN", "starting_structure": "a measured one from the Crystallography Open Database"}, "values": {"band_gap_eV": 0.68, "gap_type": "indirect", "valence_top_at": "near k = (0, 0.14, 0)", "conduction_bottom_at": "zone-boundary point k = (0, 0.5, 0.5)", "least_direct_gap_eV": 1.01, "least_direct_gap_at": "near k = (0, 0, 0.14)", "band_gap_with_spin_orbit_eV": 0.68, "least_direct_gap_with_spin_orbit_eV": 0.97}, "measured": ["Measured: optical gap 1.0 eV (orthorhombic, polycrystal, p-type, approximate value)."], "ground_state": {"method": "r²SCAN", "program": "our DFT code", "energy_above_hull_meV_per_atom": 0, "band_gap_eV": 0.24, "band_gap_with_spin_orbit_eV": 0.24, "magnetic_order": "none"}, "notes_on_the_results": {"notes": ["The remaining notes are on the crystal's structure and ground state.", "Only estimates put some other structures of this formula higher, so one may still be lower. They rest partly on a stored DFT result in VASP's r²SCAN, shifted by a fit to the scale of our DFT code's r²SCAN, and partly on a structure that a learned potential relaxed, and DFT didn't."]}, "run_times": {"this_property": ["Our DFT code, HSE06 single point with band energies (24 atoms, 42 k-points, bands at 7 k-points): 65 s on 32 vCPUs (AMD EPYC).", "Our DFT code, HSE06 single point with band energies (24 atoms, 15 k-points, bands at 4 k-points): 62 s on 16 vCPUs (AMD EPYC).", "Our DFT code, HSE06 single point (24 atoms, 42 k-points): 5.2 min on 32 vCPUs (Intel Xeon).", "Our DFT code, HSE06+SOC single point with band energies (24 atoms, 15 k-points, bands at 4 k-points): 33 min on 8 vCPUs (Intel Xeon).", "Together these used 8.0 vCPU-hours."]}}